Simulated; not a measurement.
{"formula": "CaZrF6", "space_group": "Cmme", "property": "phonon spectrum", "method": {"name": "harmonic phonons by finite displacements in r²SCAN", "program": "Our DFT code for the forces and phonopy 4.13 for the interpolation, with our own scripts for the force constants and sums", "known_error": "In our tests of r²SCAN, 11 of 136 crystals with a measured structure had an imaginary mode, and in 7 crystals whose lowest mode was at 20i to 73i cm⁻¹, VASP's lay within 9 cm⁻¹ of it."}, "notes": ["The force constants are from frozen waves at 6 distinct wavevectors, on a superlattice that is at least 10 Å across.", "The LO–TO splitting is from Born charges and ε∞ found by perturbation theory in our DFT code with r²SCAN.", "The optical frequencies at Γ are without the shift of the longitudinal modes.", "The zone's boundary is listed only where a wave doubles the cell.", "The dispersion's lines are in the reciprocal axes of the conventional cell, and run from Γ up to the wave that doubles the primitive cell. A point with * is interpolated, which is least sure for the lowest branches, and can make a real mode imaginary. At ζ = 0 the longitudinal modes have their shift for that direction.", "A negative frequency is an imaginary one.", "Wavevectors q are in the reciprocal axes of the conventional cell. After ≡ comes the shortest equivalent one.", "The remaining notes are on the crystal's structure and ground state.", "The gap of a halide in r²SCAN is typically 25 to 35% too narrow, by our tests."], "caution": "Some of these results are doubtful; see the notes after them.", "structure": {"cell": {"a": 7.502, "b": 10.551, "c": 5.171}, "sites": [["Ca", "4g", 0, 0.25, 0.4692], ["Zr", "4a", 0.25, 0, 0], ["F", "8m", 0, 0.0845, 0.1594], ["F", "16o", 0.1818, 0.1289, 0.7291]], "relaxed_in": "r²SCAN", "starting_structure": "a calculated one from the Open Quantum Materials Database"}, "values": {"has_imaginary_modes": true, "most_imaginary_frequency_cm-1": -37, "most_imaginary_at": "Γ", "highest_frequency_cm-1": 645, "optical_frequencies_at_gamma_cm-1": [-37, 79, 95, 127, 133, 146, 146, 160, 163, 169, 171, 174, 178, 178, 194, 197, 208, 222, 233, 252, 253, 257, 258, 264, 264, 310, 310, 317, 320, 340, 355, 360, 377, 392, 397, 404, 440, 449, 478, 489, 493, 524, 531, 572, 594], "highest_longitudinal_frequency_at_gamma_cm-1": 645, "frequencies_at_zone_boundary_cm-1": {"q = (0, 0, 1/2)": [-34, 52, 92, 103, 108, 128, 146, 149, 158, 163, 175, 181, 183, 183, 183, 192, 192, 196, 203, 207, 210, 224, 227, 227, 246, 247, 249, 274, 301, 320, 325, 329, 333, 334, 351, 388, 392, 405, 407, 456, 460, 482, 489, 491, 514, 567, 602, 633], "q = (1, 0, 1/2) ≡ (0, 1, 1/2)": [-29, 42, 80, 81, 86, 92, 106, 124, 127, 130, 150, 163, 170, 182, 186, 190, 194, 198, 204, 209, 217, 230, 235, 250, 258, 262, 267, 269, 273, 321, 325, 348, 352, 360, 373, 382, 395, 403, 428, 439, 447, 470, 511, 529, 536, 561, 565, 582], "q = (1, 0, 0) ≡ (0, 1, 0)": [-19, 51, 54, 73, 73, 96, 125, 131, 132, 142, 160, 163, 173, 188, 188, 194, 201, 202, 210, 218, 224, 235, 242, 242, 250, 251, 256, 288, 301, 324, 329, 329, 335, 344, 380, 381, 384, 404, 409, 438, 451, 463, 476, 493, 541, 585, 590, 631], "q = (1/2, 1/2, 0)": [53, 53, 62, 62, 99, 99, 132, 132, 150, 150, 163, 163, 177, 177, 185, 185, 206, 206, 218, 218, 232, 232, 235, 235, 255, 255, 288, 288, 305, 305, 312, 312, 333, 333, 385, 385, 397, 397, 424, 424, 462, 462, 498, 498, 570, 570, 589, 589], "q = (1/2, 1/2, 1/2)": [76, 76, 100, 100, 112, 112, 116, 116, 147, 147, 165, 165, 176, 176, 195, 195, 202, 202, 214, 214, 222, 222, 245, 245, 250, 250, 269, 269, 292, 292, 324, 324, 341, 341, 370, 370, 399, 399, 431, 431, 481, 481, 487, 487, 562, 562, 587, 587]}, "dispersion_cm-1": {"(ζ, 0, 0)": {"ζ = 0": [-37, 0, 0, 0, 79, 95, 133, 146, 146, 160, 160, 163, 169, 171, 174, 178, 178, 194, 208, 222, 233, 252, 253, 257, 258, 264, 264, 304, 310, 310, 317, 320, 340, 355, 360, 377, 397, 404, 440, 445, 449, 478, 493, 524, 531, 559, 572, 594], "ζ = 1/2*": [14, 22, 38, 77, 120, 128, 134, 140, 142, 145, 150, 154, 178, 182, 186, 190, 206, 206, 211, 211, 229, 231, 236, 239, 260, 262, 271, 298, 305, 308, 315, 318, 318, 343, 373, 384, 397, 422, 423, 429, 455, 463, 489, 501, 549, 580, 587, 594], "ζ = 1": [-19, 51, 54, 73, 73, 96, 125, 131, 132, 142, 160, 163, 173, 188, 188, 194, 201, 202, 210, 218, 224, 235, 242, 242, 250, 251, 256, 288, 301, 324, 329, 329, 335, 344, 380, 381, 384, 404, 409, 438, 451, 463, 476, 493, 541, 585, 590, 631]}, "(0, ζ, 0)": {"ζ = 0": [-37, 0, 0, 0, 79, 95, 127, 133, 146, 160, 163, 166, 169, 171, 174, 178, 194, 196, 197, 208, 222, 233, 252, 253, 258, 264, 264, 302, 310, 317, 320, 328, 340, 355, 360, 377, 392, 397, 404, 440, 449, 478, 489, 524, 531, 572, 594, 628], "ζ = 1/2*": [-27, 42, 56, 68, 89, 104, 106, 130, 131, 137, 151, 162, 175, 176, 179, 190, 194, 200, 210, 221, 228, 231, 242, 252, 254, 257, 278, 279, 305, 316, 327, 331, 341, 347, 369, 381, 386, 395, 406, 439, 451, 472, 491, 507, 532, 583, 589, 630], "ζ = 1": [-19, 51, 54, 73, 73, 96, 125, 131, 132, 142, 160, 163, 173, 188, 188, 194, 201, 202, 210, 218, 224, 235, 242, 242, 250, 251, 256, 288, 301, 324, 329, 329, 335, 344, 380, 381, 384, 404, 409, 438, 451, 463, 476, 493, 541, 585, 590, 631]}, "(0, 0, ζ)": {"ζ = 0": [-37, 0, 0, 0, 79, 95, 127, 133, 146, 157, 160, 163, 169, 171, 174, 178, 178, 194, 197, 222, 233, 238, 252, 253, 257, 258, 264, 300, 310, 317, 320, 320, 340, 355, 377, 379, 392, 397, 404, 440, 449, 478, 489, 493, 531, 572, 594, 645], "ζ = 1/4*": [-30, 42, 50, 90, 92, 111, 138, 146, 150, 159, 163, 166, 167, 168, 176, 182, 183, 196, 198, 224, 235, 236, 237, 243, 253, 254, 257, 286, 305, 318, 321, 329, 332, 340, 363, 390, 390, 401, 405, 450, 466, 470, 490, 491, 523, 570, 597, 640], "ζ = 1/2": [-34, 52, 92, 103, 108, 128, 146, 149, 158, 163, 175, 181, 183, 183, 183, 192, 192, 196, 203, 207, 210, 224, 227, 227, 246, 247, 249, 274, 301, 320, 325, 329, 333, 334, 351, 388, 392, 405, 407, 456, 460, 482, 489, 491, 514, 567, 602, 633]}}, "density_of_states": {"bin_width_cm-1": 40, "percent_of_modes": [1, 5, 7, 9, 13, 13, 10, 6, 8, 6, 5, 4, 5, 2, 5, 1, 0], "percent_imaginary": 0.5}, "mean_frequency_cm-1": null, "zero_point_energy_meV_per_atom": null, "vibrational_entropy_J_per_K_mol_atoms": null, "isochoric_heat_capacity_J_per_K_mol_atoms": null}, "measured": ["Measured on CaZrF6 (Fm-3m): highest zone-centre phonon 637 cm⁻¹ (powder, 295 K, micro-Raman)."], "ground_state": {"method": "r²SCAN", "program": "our DFT code", "energy_above_hull_meV_per_atom": 18, "magnetic_order": "none"}, "notes_on_the_results": {"notes": ["There are imaginary modes at 4 of the 6 wavevectors that were calculated. The lowest calculated mode is 37i cm⁻¹ at Γ. It has 100% of its kinetic energy on F. F moves furthest. So the crystal would distort at 0 K, unless zero-point motion prevents it. Heat can make such a structure stable, which harmonic phonons can't show.", "The sums over the modes don't count as values, since they need every mode to be real. With every imaginary mode, which is 0.5% of all, taken as a real one of the same size, the sums over the zone give a mean frequency of 280 cm⁻¹, a zero-point energy of 52.1 meV per atom, and at 298 K an entropy of 23.9 and a heat capacity of 21.0 J/(K·mol of atoms).", "The remaining notes are on the crystal's structure and ground state.", "The crystal lies 18 meV per atom above another structure of this formula, one from our own calculations in space group P2_1/m."]}, "run_times": {"this_property": ["Our DFT code, r²SCAN single point, 15 runs (16 atoms, 64 k-points): 11 to 19 s each on 4 vCPUs (AMD EPYC), summing to 4.1 min.", "Our DFT code, r²SCAN single point, 45 runs (32 atoms, 32 k-points): 10 to 32 s each on 16 vCPUs, summing to 9.4 min.", "Our DFT code, r²SCAN DFPT permittivity and Born charges with their ground state (16 atoms, 54 k-points, further k-points of its own for the field's response): 7 s on 16 vCPUs (AMD EPYC).", "phonopy, phonon spectrum and thermal properties from given force constants (16 atoms): 4 s on 4 vCPUs (AMD EPYC).", "phonopy, phonon density of states from given force constants (16 atoms): 3 s on 4 vCPUs (AMD EPYC).", "phonopy, phonon dispersion from given force constants (16 atoms): 2 s on 4 vCPUs (AMD EPYC).", "Together these used 2.8 vCPU-hours."]}}